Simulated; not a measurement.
{"formula": "MnGa2Se4", "space_group": "I-4", "property": "piezoelectric response", "method": {"name": "r²SCAN, from the Berry phases and stresses of strained cells, the Born charges and the vibrations at Γ, at 0 K, with those charges from Berry phases, and with the electronic permittivity in PBEsol+U (U = 3.9 eV on Mn), in its magnetic order and averaged over that order's domains", "program": "dft", "known_error": "In our tests of r²SCAN on three crystals like wurtzite, d₃₃ was 2 to 20% from the measured one, and a soft crystal's coefficients, or those whose electrons' and atoms' parts largely cancel, can be much further off; none of those tests was on a magnet."}, "notes": ["The coefficients are the independent ones of one structural domain, in Voigt's notation, with x along a and y in the plane of a and b. e is for a held strain, and d for a free crystal.", "The remaining notes are on the crystal's structure and ground state.", "r²SCAN can choose the wrong magnetic order, or give one to a crystal that really has none."], "caution": "Some of these results are doubtful; see the notes after them.", "structure": {"cell": {"a": 5.701, "c": 10.848}, "sites": [["Mn", "2a", 0, 0, 0], ["Ga", "2b", 0, 0, 0.5], ["Ga", "2c", 0, 0.5, 0.25], ["Se", "8g", 0.2346, 0.2466, 0.6335]], "relaxed_in": "r²SCAN", "starting_structure": "a measured one from the Crystallography Open Database"}, "values": {"largest_longitudinal_e_C_per_m2": 0.07, "largest_longitudinal_d_pC_per_N": 1.3, "largest_shear_d_pC_per_N": 4.3, "size_of_hydrostatic_d_pC_per_N": 0.0, "largest_longitudinal_g_mV_m_per_N": 14.1, "largest_thickness_coupling_k2_percent": 0.1, "largest_shear_thickness_coupling_k2_percent": 0.2, "largest_clamped_film_e31f_C_per_m2": 0.11, "largest_harvesting_figure_GPa": 0.1, "e_C_per_m2": {"e14": 0.04, "e15": 0.02, "e31": -0.01, "e36": 0.11}, "d_pC_per_N": {"d14": 1.2, "d15": 0.6, "d31": -0.6, "d36": 4.1}, "elastic_constants_GPa": {"C11": 55.6, "C12": 25.5, "C13": 32.7, "C33": 59.2, "C44": 31.6, "C66": 26.4, "C16": 1.7}}, "ground_state": {"method": "r²SCAN", "program": "dft", "energy_above_hull_meV_per_atom": 0, "magnetic_order": "antiferromagnetic"}, "notes_on_the_results": {"notes": ["Perturbation theory here doesn't take r²SCAN with spin, so the electronic permittivity, on which k² and g rest in part, is PBEsol+U's. HSE06 gave no electronic permittivity. The response to a field didn't converge with the k-points of our usual mesh, and no finer one was run. So PBEsol stood in for HSE06, with a U of 3.9 eV on Mn. In our tests PBEsol+U's value was 8 to 34% above HSE06's in seven magnets, and 81% in one with a narrow gap, so it doesn't compare well with another crystal's in HSE06.", "The longitudinal e is largest in size along (x, y, z) = (0.62, 0.54, 0.58), at +0.07 C/m². Of that, −0.64 comes from the electrons with the atoms held, and +0.71 from the atoms' shifts.", "A plate's most nearly longitudinal thickness vibration has a coupling k² of up to 0.1%, with the plate's normal along (x, y, z) = (0.63, 0.53, 0.56). Along it, the static permittivity with the cell held is 10.0, and the stiffness against stretching is 79 GPa. A shear thickness vibration's k² is up to 0.2%, with the normal along (x, y, z) = (0.02, 0.73, 0.69). Its motion is along (x, y, z) = (1.00, −0.04, 0.02), with an e of 0.07 C/m² in size and a stiffness at zero field of 29.0 GPa. The static permittivity along that normal is 10.2.", "In a film that its substrate holds in the plane, the transverse coefficient e₃₁,f, which is the charge on its faces for a stretch in the plane, is up to 0.11 C/m² in size, with the film's normal along c. With that normal, e₃₁,f is −0.11 C/m² for a stretch along (x, y, z) = (0.75, −0.66, 0.00), against +0.11 for one across that. Of the −0.11, +0.57 comes from the electrons with the atoms held, and −0.68 from the atoms' shifts, to which the vibration at 221 cm⁻¹ (58% Se and 34% Ga, by kinetic energy) gives −0.58. The harvesting figure e₃₁,f²/ε is up to 0.1 GPa, with the normal along c, where the film's relative permittivity is 10.6.", "In size, the largest longitudinal d is 1.3 pC/N, along (x, y, z) = (0.58, 0.58, 0.58). The largest voltage coefficient g of a plate with electrodes on its faces, which is d over the free crystal's permittivity, both along its normal, is 14.1 mV m/N, along (x, y, z) = (0.58, 0.58, 0.57). The largest shear coefficient of any cut is 4.3 pC/N in size, with the field along c, and the shear in the plane normal to the field. The crystal isn't polar, so an equal pressure on all sides gives no polarisation.", "The electrons' and the atoms' parts largely cancel, so e and the figures that follow from it are rough.", "For comparison, the crystal was relaxed again and calculated wholly in PBEsol, with a U of 3.9 eV on Mn. Its volume there is 1.8% smaller. That gives a largest longitudinal e of 0.10 C/m² and d of 1.9 pC/N. That relaxation, and any run in PBEsol with phonons or Berry phases, count in this record's times, but not in its values.", "The remaining notes are on the crystal's structure and ground state.", "Without a U, the gap in r²SCAN of a compound with moments on an open d shell can be several times too narrow."]}, "run_times": {"this_property": ["r²SCAN finite-difference Γ-point phonons with their ground state (14 atoms, 60 k-points, spin-polarised): 20 min on 16 vCPUs (AMD EPYC).", "r²SCAN single point with Berry-phase polarisation, 56 runs (14 atoms, spin-polarised): from 97 s to 5.5 min (both of those: 75 k-points) on 16 vCPUs, summing to 1.9 h.", "HSE06 single point (14 atoms, 18 k-points, spin-polarised): 4.1 min on 16 vCPUs (AMD EPYC).", "HSE06 DFPT permittivity and Born charges with their ground state (14 atoms, 18 k-points, spin-polarised): 15 min on 32 vCPUs (AMD EPYC).", "PBEsol+U single point (14 atoms, 32 k-points, spin-polarised): 76 s on 4 vCPUs (Intel Xeon).", "PBEsol+U single point, 2 runs (14 atoms, 126 k-points, spin-polarised): 33 to 45 s each on 16 vCPUs (AMD EPYC).", "PBEsol+U single point with band energies, 4 runs (14 atoms, 126 k-points, spin-polarised): from 43 s (bands at 29 k-points) to 1.9 min (bands at 115 k-points) on 16 vCPUs (AMD EPYC), summing to 4.7 min.", "PBEsol+U DFPT permittivity and Born charges with their ground state (14 atoms, 18 k-points, spin-polarised): 78 s on 16 vCPUs (AMD EPYC).", "PBEsol+U DFPT permittivity and Born charges with their ground state (14 atoms, 60 k-points, 480-point k-mesh for the field's response in a reduced basis, spin-polarised): 15 min on 32 vCPUs (Intel Xeon).", "PBEsol+U relaxation (14 atoms, 32 k-points, spin-polarised, 4 steps): 52 s on 16 vCPUs (AMD EPYC).", "PBEsol+U DFPT Γ-point phonons, permittivity and Born charges with their ground state (14 atoms, 60 k-points, spin-polarised): 60 min on 16 vCPUs (AMD EPYC).", "PBEsol+U single point with Berry-phase polarisation, 13 runs (14 atoms, 120 k-points, spin-polarised): 2.2 to 3.2 min each on 16 vCPUs (AMD EPYC), summing to 34 min.", "Together these used 80 vCPU-hours."]}}